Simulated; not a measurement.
{"formula": "BaSr4Ga2", "space_group": "Cmmm", "property": "relaxed structure and formation energy", "method": {"name": "r²SCAN", "program": "dft", "known_error": "On layered and molecular crystals in our tests, it missed measured formation enthalpies by 0.09 eV per atom on average, and without dispersion forces made volumes 4% too large. Its competing phases and elements may have used any of our builds. Put on one zero, their energies agreed within 0.13 meV per atom in nine of ten, but about one magnetic run in fifty ended in another state."}, "notes": ["A learned potential took the relaxation's first steps, and DFT finished it. No distortion of lower symmetry was looked for, except any that an order of spins or orbitals brings, so the crystal may be unstable against one.", "The hull is built from a list of measured and predicted phases of these elements, in the same method. Most of those were relaxed by a learned potential and then loosely by DFT, which in a few left the potential's cell as it was.", "The states at the Fermi level are averaged over about 0.1 eV.", "A label such as Sr1 counts that element's sites, in the structure's order.", "The formation energy is relative to bcc Ba, fcc Sr (ferromagnetic in r²SCAN, unlike the real metal; the moments lower that metal by about 8 meV per Sr atom) and α-Ga.", "Our list of phases has no other structure of this formula, so none was compared."], "caution": "Some of these results are doubtful; see the notes after them.", "values": {"formation_energy_eV_per_atom": -0.202, "energy_above_hull_meV_per_atom": 98, "cohesive_energy_eV_per_atom": 2.33, "band_gap_eV": 0.0, "states_at_fermi_level_per_eV_per_atom": 0.71, "unenhanced_sommerfeld_coefficient_mJ_per_K2_per_mol_of_atoms": 1.67, "density_g_per_cm3": 3.54, "volume_Å3_per_atom": 42.06, "magnetic_order": "antiferromagnetic", "kind_of_order_is_decided_in_this_method": true, "net_moment_μB_per_formula_unit": 0.0, "dimensions_of_bonding": 2, "is_polar": false, "nearest_neighbours_Å": {"Ga–Ga": 2.42, "Sr–Ga": 3.34, "Ba–Ga": 4.06}, "neighbours": {"Ba": "8 Ga at 4.06 Å and 8 Sr (4 at 4.17 and 4 at 4.19 Å)", "Sr1": "2 Ga at 3.38 Å (109° apart), 4 Sr at 3.88 Å and 2 Ba at 4.19 Å", "Sr2": "2 Ga at 3.34 Å (110° apart), 4 Sr at 3.88 Å and 2 Ba at 4.17 Å", "Ga": "1 Ga at 2.42 Å, 4 Sr (2 at 3.34 and 2 at 3.38 Å) and 4 Ba at 4.06 Å"}, "lowest_mixture_of_other_formulas": [{"formula": "Sr8Ga7", "space_group": "P2_13", "share_of_atoms": 0.612, "formation_energy_eV_per_atom": -0.481, "structure_is_from": "the Materials Project"}, {"formula": "BaSr17", "space_group": "C2/m", "share_of_atoms": 0.238, "formation_energy_eV_per_atom": -0.006, "structure_is_by_analogy": true}, {"formula": "Ba13Sr2", "space_group": "P-1", "share_of_atoms": 0.15, "formation_energy_eV_per_atom": -0.022, "structure_is_from": "Alexandria"}], "energy_above_that_mixture_meV_per_atom": 98}, "structure": {"cell": {"a": 5.463, "b": 19.607, "c": 5.497}, "sites": [["Ba", "2a", 0, 0, 0], ["Sr", "4i", 0, 0.3378, 0], ["Sr", "4j", 0, 0.1599, 0.5], ["Ga", "4j", 0, 0.4382, 0.5]], "relaxed_in": "r²SCAN", "before_relaxation": {"source": "a calculated one from the Alexandria database", "space_group": "Cmmm", "cell": {"a": 5.546, "b": 19.134, "c": 5.566}, "sites": [["Ba", "2a", 0, 0, 0], ["Sr", "4i", 0, 0.3364, 0], ["Sr", "4j", 0, 0.1619, 0.5], ["Ga", "4j", 0, 0.4353, 0.5]]}}, "notes_on_the_results": {"notes": ["The strongest bonds, judged by their lengths, form layers, and the shortest contact between those is Sr–Sr at 4.40 Å.", "DFT often gives a metal weak moments that the real one lacks, so this one's may not be real.", "The Sr–Sr contact of 4.40 Å isn't counted as a bond, but is at most 5% longer than the bonds in Sr metal, so the crystal's bonding may well be three-dimensional after all."]}, "run_times": {"relaxation_and_ground_state": ["The learned potential PET-MAD, first guess at the structure, which DFT may not use (7 atoms): 21 s on 4 vCPUs (AMD EPYC).", "r²SCAN single point, 6 runs (7 atoms): from 13 s (128 k-points, light settings) to 51 s (128 k-points, spin-polarised, light settings) on 4 vCPUs (Intel Xeon), summing to 3.6 min.", "r²SCAN single point, 5 runs (14 atoms, spin-polarised, light settings): from 11 s (64 k-points) to 42 s (96 k-points) on 16 vCPUs, summing to 2.3 min.", "r²SCAN relaxation, 4 runs (spin-polarised): from 40 s (14 atoms, 160 k-points, 2 steps) to 2.6 min (7 atoms, 320 k-points, 5 steps) on 16 vCPUs (Intel Xeon), summing to 6.1 min.", "r²SCAN relaxation (14 atoms, 64 k-points, spin-polarised, 6 steps): 8.1 min on 16 vCPUs (Intel Xeon).", "r²SCAN relaxation (14 atoms, 168 k-points, spin-polarised, 2 steps): 2.2 min on 32 vCPUs (AMD EPYC).", "r²SCAN single point with band energies (14 atoms, 168 k-points, bands at 98 k-points, spin-polarised): 2.2 min on 16 vCPUs (Intel Xeon).", "Together these used 6.4 vCPU-hours."]}}